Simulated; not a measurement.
{"formula": "FeNi2CuN", "space_group": "P4/mmm", "property": "relaxed structure and formation energy", "method": {"name": "r²SCAN", "program": "dft", "known_error": "On magnetic metals in our tests, it missed measured formation enthalpies by 0.08 eV per atom and volumes by 2% on average. Its competing phases and elements may have used any of our builds. Put on one zero, their energies agreed within 0.13 meV per atom in nine of ten, but about one magnetic run in fifty ended in another state."}, "notes": ["A learned potential took the relaxation's first steps, and DFT finished it. No distortion of lower symmetry was looked for, except any that an order of spins or orbitals brings, so the crystal may be unstable against one.", "The hull is built from a list of measured and predicted phases of these elements, in the same method. Most of those were relaxed by a learned potential and then loosely by DFT, which in a few left the potential's cell as it was.", "In our tests the cohesive energies of 22 transition metals missed by 0.4 eV per atom on average, and a compound carries its elements' errors in proportion.", "The states at the Fermi level are averaged over about 0.1 eV.", "Our list of phases has no other structure of this formula, so none was compared.", "r²SCAN can give a metal moments that are too large, or that the real one lacks, and can choose the wrong order."], "caution": "Some of these results are doubtful; see the notes after them.", "values": {"formation_energy_eV_per_atom": -0.036, "energy_above_hull_meV_per_atom": 55, "cohesive_energy_eV_per_atom": 4.57, "band_gap_eV": 0.0, "states_at_fermi_level_per_eV_per_atom": 0.53, "unenhanced_sommerfeld_coefficient_mJ_per_K2_per_mol_of_atoms": 1.24, "density_g_per_cm3": 7.97, "volume_Å3_per_atom": 10.45, "magnetic_order": "antiferromagnetic", "kind_of_order_is_decided_in_this_method": false, "net_moment_μB_per_formula_unit": 0.0, "dimensions_of_bonding": 3, "is_polar": false, "nearest_neighbours_Å": {"Ni–N": 1.86, "Fe–N": 1.88, "Fe–Cu": 2.63}, "neighbours": {"Fe": "2 N at 1.88 Å (180° apart), 4 Cu at 2.63 Å and 8 Ni at 2.65 Å", "Ni": "2 N at 1.86 Å (180° apart), 4 Ni at 2.63 Å, 4 Fe at 2.65 Å and 4 Cu at 2.65 Å", "Cu": "4 Fe at 2.63 Å and 8 Ni at 2.65 Å [cuboctahedron]", "N": "4 Ni at 1.86 Å and 2 Fe at 1.88 Å [NNi₄Fe₂ octahedron]"}, "shortest_distances_of_other_pairs_Å": {"Fe–Fe": 3.73, "Cu–Cu": 3.73}, "lowest_mixture_of_other_formulas": [{"formula": "FeNi3", "space_group": "Pm-3m", "share_of_atoms": 0.533, "formation_energy_eV_per_atom": -0.13, "structure_is_from": "the Materials Project"}, {"formula": "Cu", "share_of_atoms": 0.2}, {"formula": "N2", "space_group": "Pa-3", "share_of_atoms": 0.133, "formation_energy_eV_per_atom": -0.016, "structure_is_from": "the Materials Project"}, {"formula": "FeN", "space_group": "F-43m", "share_of_atoms": 0.133, "formation_energy_eV_per_atom": -0.15, "structure_is_from": "the Materials Project"}], "energy_above_that_mixture_meV_per_atom": 55}, "structure": {"cell": {"a": 3.726, "c": 3.762}, "sites": [["Fe", "1a", 0, 0, 0], ["Ni", "2e", 0, 0.5, 0.5], ["Cu", "1c", 0.5, 0.5, 0], ["N", "1b", 0, 0, 0.5]], "relaxed_in": "r²SCAN", "before_relaxation": {"source": "a calculated one from the Alexandria database", "space_group": "P4/mmm", "cell": {"a": 3.76, "c": 3.751}, "sites": [["Fe", "1a", 0, 0, 0], ["Ni", "2e", 0, 0.5, 0.5], ["Cu", "1c", 0.5, 0.5, 0], ["N", "1b", 0, 0, 0.5]]}}, "notes_on_the_results": {"notes": ["The formation energy is relative to ferromagnetic bcc Fe, ferromagnetic fcc Ni, fcc Cu and N₂ molecules.", "The magnetic order is undecided, since the lowest states are too close to rank with confidence."]}, "run_times": {"relaxation_and_ground_state": ["The learned potential PET-OMat, first guess at the structure, which DFT may not use (5 atoms): 8 s on 4 vCPUs (Intel Xeon).", "r²SCAN single point, 9 runs: from 7 s (5 atoms, 180 k-points, spin-polarised) to 31 s (10 atoms, 432 k-points, spin-polarised, light settings) on 4 vCPUs (AMD EPYC), summing to 2.8 min.", "r²SCAN single point, 2 runs (10 atoms, 980 k-points, spin-polarised): 17 s each on 16 vCPUs (AMD EPYC).", "r²SCAN relaxation (5 atoms, 686 k-points, spin-polarised, 6 steps): 22 s on 4 vCPUs (AMD EPYC).", "r²SCAN relaxation, 2 runs (10 atoms, spin-polarised, 5 steps): 11 s (350 k-points) and 13 s (384 k-points) on 16 vCPUs (AMD EPYC).", "r²SCAN single point with band energies (10 atoms, 980 k-points, bands at 213 k-points, spin-polarised): 24 s on 16 vCPUs (AMD EPYC).", "Together these used 35 vCPU-minutes."]}}